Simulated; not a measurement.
{"formula": "ThHSI", "space_group": "R3m", "property": "refractive index and optical absorption", "method": {"name": "r²SCAN+rVV10 by independent particles, moved to HSE06's gap, without excitons, local fields, phonons or spin–orbit coupling", "program": "dft", "known_error": "In our tests on 54 crystals with direct gaps over 1.2 eV, it missed the refractive index measured below the gap by 3% on average, while Abbe numbers were about a quarter too high, and absorption near the edge was often only half the measured."}, "notes": ["Local fields would lower the index and the absorption most for light polarised perpendicular to its layers. In our tests on four layered semiconductors, that index less the one within the layers was 0.2 to 0.6 too high, so a large birefringence may be half the real one, and a small one many times too small or of the wrong sign. If p, d or f levels of I form a band edge, spin–orbit coupling mixes them, which can brighten a weak or forbidden transition, though not one that parity forbids.", "Coordinates of k are in the reciprocal axes of the conventional cell.", "The remaining notes are on the crystal's structure and ground state.", "The gap in r²SCAN+rVV10 is typically 20 to 30% too narrow, by our tests."], "caution": "Some of these results are doubtful; see the notes after them.", "structure": {"cell": {"a": 4.061, "c": 21.045}, "sites": [["Th", "3a", 0, 0, 0], ["H", "3a", 0, 0, 0.343], ["S", "3a", 0, 0, 0.5949], ["I", "3a", 0, 0, 0.7756]], "relaxed_in": "r²SCAN+rVV10", "starting_structure": "a calculated one from the Alexandria database"}, "values": {"refractive_index_at_long_wavelengths": 2.39, "electronic_permittivity": 5.72, "refractive_index_at_589_nm": 2.5, "refractive_index_at_589_nm_by_polarisation": {"across c": 2.54, "along c": 2.42}, "birefringence_at_long_wavelengths": 0.104, "birefringence_at_589_nm": 0.121, "abbe_number": 17, "onset_of_direct_absorption_at_1_per_μm_eV": 4.27, "onset_above_band_gap_eV": 0.17, "onset_of_direct_absorption_at_10_per_μm_eV": 4.38, "direct_absorption_at_589_nm_per_μm": 0, "efficiency_of_an_ideal_solar_cell_0.5_μm_thick_by_direct_absorption_percent": 0.0}, "ground_state": {"method": "r²SCAN+rVV10", "program": "dft", "energy_above_hull_meV_per_atom": 10, "magnetic_order": "none"}, "notes_on_the_results": {"notes": ["Every transition is moved up by 0.68 eV, which makes the least direct gap 4.27 eV, as in HSE06. The band gap in HSE06 is 4.11 eV, and without phonons nothing is absorbed between the two.", "The transition across r²SCAN+rVV10's least direct gap, at a point near k = (0.12, 0.12, 0), is weak: its Kane energy 2|p|²/m is 0.72 eV, as a mean over polarisations (0.36 across c and 1.5 along c). The first transition at that point whose mean Kane energy is 1 eV or more lies 0.59 eV higher.", "The polarisations' onsets lie close together: their spread, from where one reaches 1 per μm to where all do, is 0.01 eV.", "Up to 11 eV, the mean ε₂, smoothed by 0.1 eV, has peaks of 12 at 5.1 eV, 8.6 at 5.9 eV, 8.7 at 7.6 eV and 8.9 at 8.5 eV.", "Spin–orbit coupling, which is left out, narrows the least direct gap by 0.15 eV, and may move the onsets by as much.", "The onsets share the error of HSE06's gap. In our tests on crystals other than halides to which it gave 4 to 6 eV, HSE06 missed 14 measured band gaps by 0.4 eV on average, nearly always too narrow, and 28 edges of absorption by as much, either way."]}, "run_times": {"this_property": ["HSE06 single point with band energies (4 atoms, 50 k-points, bands at 5 k-points): 7 s on 16 vCPUs (AMD EPYC).", "r²SCAN+rVV10 single point with independent-particle optics (4 atoms, 196 k-points, 49 bands, k·p interpolation between the k-points): 13 s on 4 vCPUs (AMD EPYC).", "r²SCAN+rVV10 single point with independent-particle optics (4 atoms, 196 k-points, 1 k-point for the optics, 22 empty bands): 9 s on 4 vCPUs (AMD EPYC).", "Together these used 3.3 vCPU-minutes."]}}